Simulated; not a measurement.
{"material": "C2/c Nb₂O₅(111) on Fm-3m Ni(110)", "what": "A dielectric film's permittivity, and the inverse capacitance of its ideal interface, calculated in r²SCAN+rVV10", "check_against_measurements": "The interface capacitance from this method failed its check against measurements, so it is only an ideal, abrupt interface's and shouldn't be taken for a real device's. On six measured capacitors it did worse than guessing, being about 60 m²/F too low for two of amorphous Al₂O₃, for which sapphire stood in, and from 7 too low to 9 too high for the others. The permittivities were far better than guessing, but also missed the bars that were set beforehand: the static one through a few crystals with soft modes, and the electronic one narrowly.", "cell": {"method": "Both lattices are from r²SCAN+rVV10 in VASP, and the electrode is strained to fit the film. This is the pair's smallest fit, whose faces needn't be those that would grow. The learned potential PET-MAD, with D3's dispersion, relaxed 32 placings and chose the endings and how the two lie. The potential has no spin, so it held the electrode rigid, with stand-ins for any Fe or Co. r²SCAN+rVV10 in our DFT code then relaxed the stack to 0.01 eV/Å, within any symmetry that it nearly had, and with the electrode's last 3 Å held where that potential left it. In DFT the electrode started as a ferromagnet. It wasn't searched for unstable modes, and nothing tests whether the two would react.", "film": {"bulk_lattice_lengths_A": [12.77, 4.868, 5.545], "atoms": 98, "thickness_between_outer_atoms_A": 22.4, "plane_at_the_interface_before_relaxing": "2 O"}, "electrode": {"bulk_lattice_lengths_A": [3.469, 3.469, 3.469], "atoms": 48, "thickness_between_outer_atoms_A": 8.8, "plane_at_the_interface_before_relaxing": "6 Ni", "strain_in_the_plane": "+2.1% and −3.4%"}, "shortest_distance_across": "1.92 Å, from the electrode's Ni to the film's O"}, "with_frozen_ions": {"method": "r²SCAN+rVV10, with electrons and then holes drawn in by a charged sheet over the film. The ions are frozen.", "program": "our DFT code", "no_value": "The gate changed the filling of the film's own levels by more than our limit, which is 2% of the added carriers, with both electrons and holes. That says nothing of a real stack's leakage, since this functional's gaps are too narrow and the levels may belong to the film's cut faces."}, "bulk_crystal": {"method": "The dielectric response of the film's bulk crystal in r²SCAN+rVV10, along the film's normal, at 0 K and in a fixed cell", "program": "our DFT code", "known_error": "Against measurements, the electronic value was 5% too high on average (41 crystals). The static one was a median of 5% off (43), but up to 60% too high where a mode is soft, and over three times too high in rutile.", "pressure_at_this_lattice_GPa": 0.1, "static_permittivity": 23.9, "electronic_permittivity": 5.35}, "structure": {"about": "As relaxed above. The first 98 atoms are the film's.", "cell_in_the_plane_A": [[6.833, 0.0], [-0.388, 7.368]], "symbols": "O O O O Nb Nb O O Nb Nb O O O O O O O O Nb Nb O O Nb Nb O O O O O O O O Nb Nb O O Nb Nb O O O O O O O O Nb Nb O O Nb Nb O O O O O O O O Nb Nb O O Nb Nb O O O O O O O O Nb Nb O O Nb Nb O O O O O O O O Nb Nb O O Nb Nb O O O O Ni Ni Ni Ni Ni Ni Ni Ni Ni Ni Ni Ni Ni Ni Ni Ni Ni Ni Ni Ni Ni Ni Ni Ni Ni Ni Ni Ni Ni Ni Ni Ni Ni Ni Ni Ni Ni Ni Ni Ni Ni Ni Ni Ni Ni Ni Ni Ni", "positions_A": "5.36 2.07 38.35; 1.47 2.71 38.22; 0.05 7.25 37.78; 3.42 0.17 37.61; 5.40 0.27 37.56; 5.11 3.70 37.36; 4.88 5.46 37.88; 1.78 5.14 36.95; 1.56 6.92 36.63; 1.68 3.17 36.59; 3.64 3.21 36.39; 6.54 3.74 36.16; 5.53 0.73 35.86; 1.30 1.42 35.68; 0.15 6.32 35.02; 2.72 6.95 34.92; 1.74 4.07 34.39; 4.69 4.66 34.17; 6.63 4.68 34.10; 6.87 0.90 34.13; 6.46 2.62 33.79; 3.59 2.05 33.61; 3.27 3.80 33.25; 3.51 0.05 33.22; 5.40 0.04 33.23; 1.47 0.67 32.89; 0.10 5.16 32.40; 2.69 5.73 32.33; 1.92 3.25 31.69; 4.48 3.83 31.58; 3.51 0.92 31.17; 6.43 1.54 30.87; 1.52 1.55 30.85; 1.37 5.18 30.77; 1.02 6.91 30.41; 4.97 6.31 30.30; 5.01 0.67 29.95; 4.86 4.30 29.88; -0.06 4.29 29.86; 2.86 4.92 29.56; 1.87 2.02 29.15; 4.44 2.60 29.03; 3.66 0.12 28.40; 6.23 0.70 28.28; 4.88 5.17 27.84; 0.96 5.79 27.55; 2.88 5.79 27.54; 3.09 2.05 27.49; 2.75 3.78 27.11; 6.71 3.18 26.99; 6.38 4.91 26.62; 6.59 1.17 26.58; 1.67 1.17 26.56; 4.59 1.79 26.27; 3.23 6.26 25.84; 5.79 6.84 25.71; 5.01 4.36 25.09; 0.74 4.95 24.95; 6.60 2.04 24.54; 2.68 2.67 24.27; 4.59 2.66 24.25; 4.44 6.30 24.18; 4.48 0.66 23.82; 1.61 0.05 23.68; 1.26 1.78 23.34; 1.12 5.41 23.24; 3.03 5.40 23.25; 5.94 6.03 22.96; 4.95 3.12 22.54; 0.69 3.71 22.40; 6.74 1.23 21.79; 2.49 1.84 21.69; 1.12 6.28 21.20; 4.05 6.90 20.98; 5.96 6.89 20.97; 6.14 3.15 20.88; 5.81 4.89 20.52; 2.96 4.31 20.27; 2.67 6.08 19.94; 2.81 2.30 19.99; 4.72 2.26 19.93; 0.80 2.90 19.66; 6.62 0.01 19.23; 2.35 0.63 19.12; 1.24 5.49 18.45; 3.82 6.29 18.34; 2.79 3.07 17.86; 5.72 3.79 17.79; 0.85 3.79 17.65; 0.94 0.07 17.61; 0.62 1.80 17.11; 4.77 1.34 16.43; 4.35 3.19 16.72; 4.01 6.74 16.53; 6.03 6.56 16.58; 2.47 -0.17 16.44; 0.81 4.30 15.91; 3.60 4.86 16.09; 0.69 5.50 6.00; 2.47 4.27 7.24; 0.69 5.50 8.47; 5.88 4.27 9.71; 0.69 5.50 10.91; 5.86 4.27 12.20; 0.70 5.50 13.29; 6.09 4.20 14.66; 4.11 5.50 6.00; 5.88 4.27 7.24; 4.11 5.50 8.47; 2.47 4.27 9.71; 4.11 5.50 10.94; 2.50 4.26 12.20; 4.12 5.52 13.46; 2.38 4.32 14.66; 0.95 0.59 6.00; 2.34 6.73 7.24; 0.95 0.59 8.47; 5.75 6.73 9.71; 0.95 0.60 10.93; 5.75 6.73 12.19; 0.91 0.63 13.35; 5.90 6.66 14.63; 4.37 0.59 6.00; 5.75 6.73 7.24; 4.37 0.59 8.47; 2.34 6.73 9.71; 4.37 0.59 10.93; 2.36 6.73 12.18; 4.39 0.56 13.44; 2.21 6.83 14.56; 0.82 3.05 6.00; 2.60 1.82 7.24; 0.82 3.05 8.47; 6.01 1.82 9.71; 0.82 3.05 10.93; 5.97 1.83 12.20; 0.82 3.01 13.37; 5.95 1.75 14.77; 4.24 3.05 6.00; 6.01 1.82 7.24; 4.24 3.05 8.47; 2.60 1.82 9.71; 4.24 3.05 10.95; 2.62 1.82 12.19; 4.27 3.06 13.55; 2.53 1.85 14.56"}, "run_times": ["structure search with the learned potential PET-MAD and D3 (146 atoms): 454 s on 16 vCPUs (AMD EPYC).", "r²SCAN+rVV10 relaxation of the stack in our DFT code (146 atoms): 3,577 s on 32 vCPUs (AMD EPYC).", "r²SCAN+rVV10 gating of the stack with frozen ions in our DFT code, 2 runs (146 atoms): 3,738 to 4,769 s each on 60 vCPUs (Intel Xeon).", "r²SCAN+rVV10 dielectric response of the bulk crystal in our DFT code (14 atoms): 146 s on 16 vCPUs (AMD EPYC)."]}